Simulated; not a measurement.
{"property": "adsorption energy beyond DFT", "adsorbate": "H2O", "adsorbate_name": "water", "adsorbate_formula": "H2O", "surface": "bare α-Al₂O₃(0001)", "series": ["Adsorption of the hydrides of C, N, O and F on bare α-Al₂O₃(0001), changing the element", "Adsorption of the hydrides of group 16 on bare α-Al₂O₃(0001), changing the element", "Adsorption of water and the alcohols, ROH, on bare α-Al₂O₃(0001), changing the group R", "Adsorption of OHx on bare α-Al₂O₃(0001), changing the number of H", "Adsorption of oxidants on bare α-Al₂O₃(0001), changing the oxidant", "Adsorption of H2O on bare oxides, changing the oxide", "Adsorption of H2O on bare Al₂O₃, changing its form and face", "Adsorption of H2O on α-Al₂O₃(0001), changing how the surface is ended"], "definition": "The energy of the slab with one adsorbate, less those of the relaxed clean slab and the free adsorbate, so that a negative one means binding. It has no zero-point, thermal or spin–orbit term.", "slab": "The slab was cut from the bulk crystal, with 4 Al–O₃–Al layers, of which the lowest is held. Its back is bare and relaxed. Its cell has 56 Al and 84 O, and one adsorbate on one side, which is 0.73 per nm².", "structures": "A value beyond DFT is from single points on r²SCAN+rVV10's lattice and structures, and not at its own minimum. The structure with the adsorbate is the lowest found in which it stays whole, from poses that learned potentials proposed. Its O is bonded to 1 Al of the surface.", "methods": {"RPA": "Exact exchange and the RPA's correlation on PBEsol's orbitals, with PAW, cutoffs of 570 eV for the orbitals and 200 eV for the response, and the DFT code's own corrections for that cutoff and for the mesh. It takes the whole slab, without spin, in a cell 20 Å high, with the Γ point, and the free adsorbate in a box. rSE adds renormalised single excitations.", "the functionals": "Plane-wave PAW DFT, with a dipole correction and Gaussian smearing of 0.01 eV, extrapolated to none. r²SCAN+rVV10 relaxed the slabs at a cutoff of 570 eV with the Γ point. rev-vdW-DF2, RPBE-D3, HSE06-D3 and ωB97M-V are self-consistent single points on those structures, at 510 eV (570 for ωB97M-V). D3 is the dftd3 library's, with zero damping for RPBE and Becke–Johnson damping for HSE06. The free adsorbate is in a box, at Γ. The DFT code's cutoffs are the middle of a smooth edge, and its single points have its search for lower electronic states. The slab's runs have no spin, and that with the adsorbate was tested for a magnetic state."}, "known_errors": {"beyond DFT": "Against 25 measured energies of small molecules on bare MgO, TiO₂ and ZnO, RPA+rSE erred by 0.15 eV (24%) on average, nearly all by binding too strongly, which met our marks; RPA erred by 0.09 eV (15%) on average, which met our marks; r²SCAN+rVV10 erred by 0.12 eV (20%) in the same cases. In 76 adsorptions on covalent faces, mostly weak ones (with a median of 0.4 eV), correcting a cluster to CCSD(T) moved RPA+rSE by 0.03 eV (6%) on average, and the RPA alone lay 0.09 eV (17%) from the result. In tests of convergence alone, a finer mesh or a higher response cutoff moved the RPA by 0.01 eV (1%) on average.", "the functionals": "Against 25 measured energies of small molecules on bare MgO, TiO₂ and ZnO, r²SCAN+rVV10 passed our check. It missed them by 0.12 eV on average (20% of their mean), always binding too strongly, and changes between like cases by 0.08 eV (23%). The other methods' errors in the energies were 9% in rev-vdW-DF2, 17% in RPBE-D3, 24% in HSE06-D3 and 19% in ωB97M-V. In 76 adsorptions of molecules on silicon and, less often, its oxide and nitride, mostly weak ones, the mean differences from our values corrected to CCSD(T) were 8% (0.05 eV) for r²SCAN+rVV10, 10% for rev-vdW-DF2, 12% for ωB97M-V, 15% for RPBE-D3 and 17% for HSE06-D3. In 70 random cases, two searches that were at least as thorough as this one differed by over 0.05 eV in five (by up to 1.2 eV, or about 50%), and in a sixth only one of them found a minimum with the molecule whole. So a lower structure is missed in a few per cent or more. In 25 cases, 1.3 to 2 times the area moved the energy by 0.02 eV on average (1%), and 0.19 at most. In 27 cases on nine crystalline faces, a slab half as thick again moved it by 0.01 eV on average (1%) and 0.08 at most, but on rutile TiO₂(110) the thickness moved it by up to 0.3 eV (12%)."}, "adsorption_energy_eV": {"RPA+rSE": -1.36, "RPA": -1.28, "r²SCAN+rVV10": -1.43, "rev-vdW-DF2": -1.27, "RPBE-D3": -1.16, "HSE06-D3": -1.38, "ωB97M-V": -1.37}, "agreement": "All the methods agree on the sign.", "parts_of_RPA+rSE_eV": {"without_correlation": -0.98, "RPA_correlation": -0.3, "single_excitations": -0.08}, "structure": {"about": "In Å, from the slab's nearest atom, with z along the outward normal.", "cell_ang": [[12.576, 0.0, 0.0], [-6.288, 10.891, 0.0], [0.0, 0.0, 24.0]], "adsorbate": ["O 0.13 -0.52 1.85", "H 0.91 -1.11 1.80", "H -0.63 -1.11 2.01"], "nearest_atoms_of_the_slab": ["Al 0.00 0.00 0.00", "O 1.56 -0.58 -0.43", "O -1.29 -1.05 -0.43", "O 0.61 -2.99 -0.37", "O -0.27 1.63 -0.41", "O 3.19 -2.62 -0.40", "Al 1.78 -2.05 -1.55", "Al -0.90 -2.57 -1.27", "O -2.01 -3.69 -0.40", "Al 2.68 0.52 -1.28"]}, "run_times": ["the RPA on PBEsol's orbitals, in the DFT code (143 atoms): 51 s on one H200.", "the RPA on PBEsol's orbitals, in the DFT code (140 atoms): 59 s on one H100.", "the RPA on PBEsol's orbitals, for the free adsorbate, in the DFT code (3 atoms): 14 s on one H200."]}